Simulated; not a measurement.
{"formula": "Cs2CaMnI6", "space_group": "P-3m1", "property": "Bader charges", "method": {"name": "r²SCAN+U+rVV10 (U = 1.7 eV on Mn), with Bader's analysis of the density", "program": "our DFT code", "known_error": "In our tests on over 100 crystals, our DFT code's and VASP's mean charges of an element differed by 0.01 e in the median, and by about 0.3 e at most, in perchlorates, where our DFT code's match a calculation with all the electrons."}, "notes": ["A Bader charge is not an oxidation state: in a salt it's usually smaller, and in an alloy it also counts how the atoms share the space.", "Our own script averages the atoms' charges, and gives any maximum of the density on a bond between two like atoms of a non-metal or metalloid to those atoms.", "The values leave out spin–orbit coupling.", "The remaining notes are on the crystal's structure and ground state.", "In our tests on five chlorides and bromides, the gap in r²SCAN with a U was up to 1.5 eV too narrow.", "With spin–orbit coupling a gap in r²SCAN+U+rVV10 is usually too narrow, so it needn't be nearer the real one than the gap without.", "r²SCAN+U+rVV10 can choose the wrong magnetic order, or give one to a crystal that really has none."], "caution": "The crystal's structure or ground state is in some doubt; see the notes after the results.", "structure": {"cell": {"a": 8.252, "c": 7.152}, "sites": [["Cs", "2d", "1/3", "2/3", 0.255], ["Ca", "1a", 0, 0, 0], ["Mn", "1b", 0, 0, 0.5], ["I", "6i", 0.1686, 0.8314, 0.7343]], "relaxed_in": "r²SCAN+U+rVV10 (U = 1.7 eV on Mn)", "starting_structure": "a calculated one from the Alexandria database"}, "values": {"mean_charges_e": {"Cs": 0.86, "Ca": 1.49, "Mn": 1.2, "I": -0.73}, "mean_basin_volumes_Å3": {"Cs": 42.7, "Ca": 13.8, "Mn": 13.6, "I": 51.3}}, "ground_state": {"method": "r²SCAN+U+rVV10", "program": "our DFT code", "energy_above_hull_meV_per_atom": 13, "magnetic_order": "antiferromagnetic"}, "notes_on_the_results": {"notes": ["The remaining notes are on the crystal's structure and ground state.", "The spins lie 7.2 Å or more apart and hardly couple, so they would be paramagnetic at all but the lowest temperatures.", "The ground state's band edges weren't searched for again with spin–orbit coupling, so its gap with that may be too wide."]}, "run_times": {"this_property": ["Our DFT code, r²SCAN+U+rVV10 single point with Bader charges (20 atoms, 72 k-points, spin-polarised): 1.7 min on 16 vCPUs (Intel Xeon)."]}}